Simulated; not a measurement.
{"formula": "DyPdGe", "space_group": "Pmmn", "property": "relaxed structure and formation energy", "method": {"name": "r²SCAN", "program": "our DFT code", "known_error": "On compounds of trivalent lanthanides with 4f in the core in our tests, it missed measured volumes by 1.5% and five formation enthalpies by 0.1 eV per atom on average. Its competing phases and elements may have used any of our builds. Put on one zero, their energies agreed within 0.13 meV per atom in nine of ten, but about one magnetic run in fifty ended in another state."}, "notes": ["A learned potential took the relaxation's first steps, and DFT finished it. No distortion of lower symmetry was looked for, except any that an order of spins or orbitals brings, so the crystal may be unstable against one.", "The hull is built from a list of measured and predicted phases of these elements, in the same method. Most of those were relaxed by a learned potential and then loosely by DFT, which in a few left the potential's cell as it was.", "The states at the Fermi level are averaged over about 0.1 eV.", "A label such as Dy1 counts that element's sites, in the structure's order.", "Dy is calculated as trivalent, with its 4f electrons held in the core, so their moment and levels are left out. Its PAW file is pslibrary's, regenerated with an added f projector that was set by agreement with VASP.", "Holding 4f in the core leaves false steps in formation energy from one lanthanide to the next. The energy above the hull mostly cancels these steps. A frozen 4f shell overstates the lanthanides' contraction."], "structure": {"origin_choice": 2, "cell": {"a": 4.388, "b": 13.952, "c": 7.554}, "sites": [["Dy", "2a", 0.25, 0.25, 0.2031], ["Dy", "2b", 0.25, 0.75, 0.2109], ["Dy", "4e", 0.25, 0.0016, 0.2847], ["Pd", "4e", 0.25, 0.1409, 0.5754], ["Pd", "4e", 0.25, 0.5954, 0.9182], ["Ge", "4e", 0.25, 0.1068, 0.9078], ["Ge", "4e", 0.25, 0.6532, 0.5907]], "relaxed_in": "r²SCAN", "before_relaxation": {"source": "a calculated one from the Materials Project", "space_group": "Pmmn", "origin_choice": 2, "cell": {"a": 4.346, "b": 13.899, "c": 7.485}, "sites": [["Dy", "2a", 0.25, 0.25, 0.2032], ["Dy", "2b", 0.25, 0.75, 0.2091], ["Dy", "4e", 0.25, 0.0014, 0.2874], ["Pd", "4e", 0.25, 0.1412, 0.5766], ["Pd", "4e", 0.25, 0.5955, 0.9175], ["Ge", "4e", 0.25, 0.1052, 0.9085], ["Ge", "4e", 0.25, 0.6531, 0.5909]]}}, "values": {"formation_energy_eV_per_atom": -1.067, "energy_above_hull_meV_per_atom": 0, "band_gap_eV": 0.0, "states_at_fermi_level_per_eV_per_atom": 0.31, "unenhanced_sommerfeld_coefficient_mJ_per_K2_per_mol_of_atoms": 0.73, "density_g_per_cm3": 9.81, "volume_Å3_per_atom": 19.27, "magnetic_order_without_4f_moments": "none", "dimensions_of_bonding": 3, "is_polar": false, "nearest_neighbours_Å": {"Pd–Ge": 2.53, "Dy–Pd": 2.93, "Dy–Ge": 3.0}, "neighbours": {"Dy1": "6 Ge (2 at 3.00 and 4 at 3.01 Å), 6 Pd (2 at 3.20 and 4 at 3.21 Å) and 2 Dy at 3.52 Å", "Dy2": "6 Pd (2 at 3.09 and 4 at 3.12 Å), 6 Ge (4 at 3.10 and 2 at 3.17 Å) and 2 Dy at 3.55 Å", "Dy3": "6 Pd at 2.93 to 3.14 Å, 6 Ge at 3.04 to 3.20 Å and 2 Dy at 3.52 and 3.55 Å", "Pd1": "3 Ge (2 at 2.53 and 1 at 2.56 Å), 6 Dy at 2.93 to 3.20 Å and 1 Pd at 3.04 Å", "Pd2": "4 Ge (2 at 2.56, 1 at 2.60 and 1 at 2.82 Å) and 6 Dy at 2.98 to 3.21 Å", "Ge1": "4 Pd (3 at 2.56 and 1 at 2.82 Å) and 6 Dy at 3.00 to 3.20 Å", "Ge2": "3 Pd (2 at 2.53 and 1 at 2.60 Å), 1 Ge at 2.70 Å and 6 Dy at 3.01 to 3.19 Å"}, "lowest_mixture_of_other_formulas": [{"formula": "Dy3Pd2Ge3", "space_group": "Cmcm", "share_of_atoms": 0.667, "formation_energy_eV_per_atom": -1.037, "structure_is_from": "Alexandria"}, {"formula": "DyPd2Ge", "space_group": "Pnma", "share_of_atoms": 0.333, "formation_energy_eV_per_atom": -0.954, "structure_is_from": "the Materials Project"}], "energy_above_that_mixture_meV_per_atom": -58}, "notes_on_the_results": {"notes": ["The formation energy is relative to hcp Dy (taken without spin, though weak 5d moments would lower that metal by about 20 meV per atom in r²SCAN with 4f frozen), fcc Pd (ferromagnetic in r²SCAN, unlike the real metal; the moments lower that metal by about 10 meV per Pd atom) and diamond Ge.", "Another structure of this formula, one built by analogy with a form of SmPdGe, in space group Pnma, is level with the crystal, and has nearly the same volume.", "The relaxed crystal is itself among the listed phases, one from the Materials Project, and the Materials Project or the COD lists a sample in its space group.", "No lower state came from starting with parallel spins."]}, "run_times": {"relaxation_and_ground_state": ["The learned potential PET-OMat, first guess at the structure, which DFT may not use (24 atoms): 9 s on 4 vCPUs (AMD EPYC).", "Our DFT code, r²SCAN single point, 2 runs (24 atoms): 31 s (72 k-points, light settings) and 46 s (24 k-points, spin-polarised) on 4 vCPUs (Intel Xeon).", "Our DFT code, r²SCAN single point, 3 runs (24 atoms): from 26 s (72 k-points, spin-polarised, light settings) to 36 s (210 k-points) on 16 vCPUs (Intel Xeon), summing to 88 s.", "Our DFT code, r²SCAN relaxation (24 atoms, 135 k-points, 6 steps): 72 s on 16 vCPUs (Intel Xeon).", "Our DFT code, r²SCAN single point with band energies (24 atoms, 96 k-points, bands at 115 k-points): 52 s on 16 vCPUs (Intel Xeon).", "Together these used 62 vCPU-minutes."]}}